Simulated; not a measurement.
{"step": "Ge–H → bare Ge + H in a nearby bond, in a cell of charge +1", "site": "a dangling bond on Ge, backed by two Ge and one O", "place": "0.3 Å into the Ge from interface 2, the lower (001) face of Ge under Al₂O₃", "stack": "Al₂O₃ on Ge(001)", "series": ["H that leaves one passivated site, to end in a nearby bond (at H114, a dangling bond on Ge, backed by two Ge and one O) in a stack of Al₂O₃ on Ge(001), by the charge", "the step X–H → bare X + H in a nearby bond, in a cell of charge +1 (X is the site's own atom), at the dangling bonds in a stack of Al₂O₃ on Ge(001)"], "model": "The clean cell has 242 atoms and is 11.4 × 11.4 Å in the plane. It repeats 17 Å of Ge and 13 Å of amorphous Al₂O₃, with no vacuum. The cell is a periodic stack of 17 Å of Ge(001), at its own r²SCAN lattice in the plane, and 13 Å of amorphous Al₂O₃, of about 3.1 g/cm³. The channel's two faces have 25 Ge–O and 4 Ge–H bonds, and 2 Ge–Ge between their own atoms. The film has just enough oxygen to close every shell. The learned potentials NEP89 and PET-MAD melted the film and cooled it over about 140 ps, with restraints that kept the faces' chosen bonds, the layers and a small dipole, and kept it from crystallising. It was chosen from several such quenches for a clean gap and a weak field in the channel, in r²SCAN. r²SCAN made and undid 12 defects in it, to let it settle, and relaxed its atoms and its period. A real interface has many local structures, and this is only one model. ", "method": "Plane-wave PAW DFT in our DFT code, with waves that fade out about a cutoff of 510 eV and end at 561, the one k-point (¼, ¼, ¼) and 0.01 eV of Gaussian smearing. A model of springs sketched routes for this step, with its possible partners and the sides from which they meet. A learned potential followed those, and proposed 2 routes. The meta-GGA r²SCAN took a single point at each one's top, and relaxed the ends of each, with all atoms free in a fixed lattice. It ran a climbing-image nudged elastic band of five inner images on 2 of them, and the one with about the lowest top is given, with a preference for the named bonds and for low ends. The values in the screened hybrid HSE06 and the double range-separated hybrid HISS are single points on r²SCAN's structures. A charge's periodic images are removed by this study's own solution of Komsa and Pasquarello's model for layered dielectrics. A band edge is the bulk's in the same functional, lined up by the potential in its layer. Every functional's start, top and end were solved with a search for lower electronic states. This is one step at one site of one model, and another mechanism can be lower. The energies have no vibrations, tunnelling or temperature.", "known_errors": "Against 10 measured activation energies of H₂'s reaction with dangling bonds and of the H's loss, with zero-point terms, HSE06 was 0.35 eV off on average (16% of their size). That missed our marks, but beat predicting no change between like cases. The others' mean misses were: HISS 0.36 eV (17%), r²SCAN 0.39 eV (18%). At the Si and Ge of a channel, its barriers counted from H₂ in the gas were on average 0.33 eV too low (21%), and its energies to free an H atom 0.48 eV too high (18%). Some of the measured barriers count from H₂ dissolved in the oxide, which could move that first error by 0.1 eV (6%) either way. Those are all in Si, SiGe, SiC or SiO₂, and no other material's, passivant's or step's energy was checked. This stack's HSE06 barrier for holes from Ge into amorphous Al₂O₃, as a mean over its interfaces, is 0.90 eV (28%) under one laboratory's measurement. In 162 cases drawn at random, a wider search from another seed found a top over 0.1 eV lower in r²SCAN for 11, by up to 1.05 eV (65% of its barrier). In 124 cases, VASP's r²SCAN barrier on the same structures differed by 0.01 eV on average (0.9%).", "notes": ["The hybrids' values are single points on r²SCAN's path.", "In HSE06, HISS and r²SCAN throughout the step a carrier stays in the stack's own bands, or on atoms further from the site, so the reacting atoms have another charge than the cell's, and the energies have no correction."], "conventions": "The reaction energy is the end's less the start's. Each is this route's own local minimum, with the reactants or the products side by side, and their lowest form can lie well under it. Atoms keep their numbers in the clean stack, but for added ones and the site's own H, which follow those, and z runs across the layers. Each near atom is given in one periodic image, so a bond may cross the cell's edge. An IAO charge is an atom's charge in our DFT code's intrinsic atomic orbitals. This thin cell's gap is wider than the bulk's, so it can hold a carrier on atoms that it would leave in a thick layer.", "bonds_in_r²SCAN": {"broken": ["Ge4–H243", "Ge7–Ge15"], "formed": ["Ge7–H243", "Ge15–H243"]}, "barrier_eV": {"HSE06": 1.85, "HISS": 2.18, "r²SCAN": 1.78}, "reverse_barrier_eV": {"HSE06": 0.39, "HISS": 0.45, "r²SCAN": 0.37}, "reaction_energy_eV": {"HSE06": 1.46, "HISS": 1.73, "r²SCAN": 1.41}, "agreement_of_the_functionals": {"spread_of_the_barrier": "0.40 eV, or 22% of HSE06's barrier", "all_give_the_reaction_energy_one_sign": true}, "paths": {"r²SCAN": {"distance_along_it_angstrom": [0.0, 0.94, 2.04, 2.66, 3.72, 4.43, 5.14], "uncorrected_energy_eV": [0.0, 0.31, 0.88, 0.73, 1.78, 1.53, 1.41], "lengths_angstrom": {"Ge4–H243": [1.5, 1.51, 1.68, 1.84, 2.53, 3.09, 3.58], "Ge7–Ge15": [2.41, 2.43, 2.42, 2.41, 2.76, 3.09, 3.17], "Ge7–H243": [4.3, 3.41, 2.92, 2.82, 1.86, 1.61, 1.59], "Ge15–H243": [3.43, 2.8, 1.86, 1.63, 1.61, 1.73, 1.81]}}}, "hydrogen's_vibrations_in_r²SCAN": {"moving_atoms_with_all_others_held": ["H243"], "harmonic_modes_per_cm": {"start": [497, 803, 2209], "top": ["340i", 546, 1697], "end": [577, 782, 1761]}, "zero_point_energy_to_add_eV": {"barrier": {"H": -0.078, "D": -0.056}, "reverse_barrier": {"H": -0.054, "D": -0.038}, "reaction_energy": {"H": -0.024, "D": -0.017}}}, "rates": {"about": "Estimates as (kT/h) exp(−barrier/kT), with any zero-point term above, and with no entropy or tunnelling. They are for atoms that already lie as at that end, so the supply of a reactant isn't in them. A barrier under 0.15 eV has none, nor has a path with no top between its ends, or an end that is held or that lies over a dip. The isotope ratio is from the harmonic partition functions of the modes above. An error of 0.1 eV is a factor of 18 at 125 °C, and of 6 at 400 °C.", "forward at 125 °C": {"log10_per_second": {"HSE06": -9.5, "HISS": -13.7, "r²SCAN": -8.6}, "spread_in_decades": 5.1, "rate_over_that_with_D_for_every_moving_H": 2.1}, "forward at 400 °C": {"log10_per_second": {"HSE06": -0.1, "HISS": -2.6, "r²SCAN": 0.4}, "spread_in_decades": 3.0, "rate_over_that_with_D_for_every_moving_H": 1.7}, "reverse at 125 °C": {"log10_per_second": {"HSE06": 8.7, "HISS": 7.9, "r²SCAN": 8.9}, "spread_in_decades": 1.0, "rate_over_that_with_D_for_every_moving_H": 1.7}, "reverse at 400 °C": {"log10_per_second": {"HSE06": 10.6, "HISS": 10.2, "r²SCAN": 10.8}, "spread_in_decades": 0.6, "rate_over_that_with_D_for_every_moving_H": 1.5}}, "electrons_in_HSE06": {"gap of Ge, eV": 0.67, "start": {"iao_charges": {"H243": 0.0, "Ge4": 0.65, "Ge7": 0.85, "Ge15": -0.04}, "hirshfeld_spins": {"Ge86": 0.1, "Ge83": 0.04, "Ge89": 0.04, "Ge85": 0.03}}, "top": {"iao_charges": {"H243": 0.05, "Ge4": 0.65, "Ge7": 0.89, "Ge15": 0.02}, "hirshfeld_spins": {"Ge86": 0.06, "Ge89": 0.03, "Ge83": 0.03, "Ge85": 0.02}}, "end": {"iao_charges": {"H243": -0.1, "Ge4": 0.61, "Ge7": 0.99, "Ge15": 0.14}, "hirshfeld_spins": {"Ge86": 0.1, "Ge83": 0.04, "Ge89": 0.04, "Ge85": 0.04}}}, "ends_in_r²SCAN": {"start": [{"atom": "H243", "bonds_angstrom": {"Ge4": 1.505}}, {"atom": "Ge4", "bonds_angstrom": {"H243": 1.505, "O110": 1.806, "Ge10": 2.48, "Ge15": 2.496}, "bond_angles_degrees": [97.7, 99.2, 111.9, 114.2, 115.8, 118.9]}, {"atom": "Ge7", "bonds_angstrom": {"O117": 1.832, "O109": 1.836, "Ge15": 2.411, "Ge16": 2.465}, "bond_angles_degrees": [85.8, 100.5, 109.8, 115.0, 117.5, 120.1]}, {"atom": "Ge15", "bonds_angstrom": {"Ge7": 2.411, "Ge20": 2.463, "Ge23": 2.48, "Ge4": 2.496}, "bond_angles_degrees": [99.3, 104.2, 106.4, 106.9, 108.9, 127.5]}], "end": [{"atom": "H243", "bonds_angstrom": {"Ge7": 1.594, "Ge15": 1.81}, "bond_angles_degrees": [136.7]}, {"atom": "Ge4", "bonds_angstrom": {"O110": 1.833, "Ge15": 2.629, "Ge10": 2.702}, "bond_angles_degrees": [72.1, 106.9, 107.2]}, {"atom": "Ge7", "bonds_angstrom": {"H243": 1.594, "O109": 1.804, "O117": 1.807, "Ge16": 2.442}, "bond_angles_degrees": [88.6, 99.2, 107.6, 110.7, 118.1, 129.1]}, {"atom": "Ge15", "bonds_angstrom": {"H243": 1.81, "Ge23": 2.503, "Ge20": 2.506, "Ge4": 2.629}, "bond_angles_degrees": [76.3, 100.5, 102.9, 106.2, 115.4, 140.0]}]}, "near_atoms_in_r²SCAN_angstrom": {"start": {"H243": [-1.35, 1.63, -1.57], "Ge15": [-0.1, 0.33, 1.34], "Ge7": [1.54, -1.02, 0.2], "O181": [-1.64, -1.13, -1.35], "O117": [1.11, -1.46, -1.52], "Ge4": [-0.91, 2.11, -0.21], "O109": [2.6, 0.28, -0.53], "Al239": [-0.5, -2.09, -2.15], "Al148": [2.09, -0.25, -2.48], "Ge20": [-1.46, -1.21, 2.7], "O215": [1.02, 1.04, -3.09], "O110": [0.43, 3.19, -0.76], "Ge23": [1.41, 1.54, 2.91], "Al218": [-3.0, -0.3, -1.99], "O173": [-3.59, 1.0, -0.96], "O121": [-2.01, 0.68, -3.46], "Ge8": [3.96, 1.24, 0.25], "Ge10": [-2.57, 3.2, 1.27], "Ge16": [2.93, -2.61, 1.47], "Al195": [-0.47, 1.06, -4.15], "Ge5": [1.56, 4.31, 0.06], "O139": [3.82, -0.01, -2.76], "O190": [-0.32, 2.82, -4.23], "O204": [-3.17, 3.01, -3.97]}, "top, those over 0.1 Å from the start": {"H243": [0.0, 0.0, 0.0], "Ge15": [-0.35, 0.53, 1.48], "Ge4": [-0.99, 2.18, -0.82], "O110": [0.45, 3.29, -0.96], "Ge10": [-2.49, 3.11, 1.2], "Ge5": [1.54, 4.35, -0.04]}, "end, those over 0.1 Å from the start": {"H243": [0.37, -0.87, 0.76], "Ge15": [-0.43, 0.65, 1.36], "Ge7": [1.76, -1.26, 0.09], "O117": [1.19, -1.55, -1.6], "Ge4": [-0.92, 2.1, -0.78], "O110": [0.49, 3.25, -0.98], "Ge10": [-2.45, 3.04, 1.24], "Ge16": [3.04, -2.74, 1.55]}}, "other_routes_in_r²SCAN": ["Its top lies 0.47 eV under the given one's, and in it Ge4–Ge15 also breaks."], "run_times": ["r²SCAN relaxation in our DFT code (242 atoms): 102 s on 16 vCPUs (AMD EPYC).", "r²SCAN single point with a search for lower states in our DFT code, 4 runs (242 atoms): 150 to 742 s each on 16 vCPUs (AMD EPYC, Intel Xeon).", "sketches of the reaction's routes from a model of springs, 2 runs: 4 to 5 s each on 2 vCPUs (AMD EPYC).", "searches for saddles and their ends with a learned potential, and not DFT, 2 runs (242 atoms): 30 to 31 s each on one shared H100.", "r²SCAN single point in our DFT code, 6 runs (242 atoms): 96 to 394 s each on 16 vCPUs (AMD EPYC, Intel Xeon).", "r²SCAN relaxation of a reaction's end in our DFT code, 10 runs (242 atoms): 254 to 1,034 s each on 16 vCPUs (AMD EPYC, Intel Xeon, Intel Xeon Platinum 8488C).", "r²SCAN elastic band in our DFT code, 2 runs (242 atoms): 1,958 to 4,055 s each on 32 vCPUs (AMD EPYC 9755, Intel Xeon).", "HSE06 single point with a search for lower states in our DFT code, 4 runs (242 atoms): 47 to 58 s each on one H100.", "HISS single point with a search for lower states in our DFT code, 4 runs (242 atoms): 59 to 80 s each on one H100.", "r²SCAN displacements of hydrogen in our DFT code, 3 runs (242 atoms): 840 to 2,694 s each on 16 vCPUs (AMD EPYC, Intel Xeon).", "search of the reaction's routes with the learned potential PET-MAD (242 atoms): 906 s on 16 vCPUs (AMD EPYC).", "r²SCAN relaxation of a reaction's end in our DFT code, 2 runs (242 atoms): 16 to 23 s each on one H100.", "r²SCAN elastic band in our DFT code, 2 runs (242 atoms): 82 to 150 s each on one H100."]}